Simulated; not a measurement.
{"formula": "Rh12Ir3Pt", "space_group": "P4/mmm", "property": "electric field gradients and quadrupole couplings", "method": {"name": "r²SCAN", "program": "dft", "known_error": "In our tests on 74 crystals, 83 quadrupole couplings of various elements lay typically 10% from the measured ones, and within 25% four times in five, though small ones can be far off."}, "notes": ["Spin–orbit coupling is left out, which can move the gradients at and beside Ir and Pt. In our tests it moved some heavy elements' by next to nothing, and Bi's in Bi₂Se₃ by over half."], "caution": "Some of these results are doubtful; see the notes after them.", "structure": {"cell": {"a": 3.815, "c": 15.278}, "sites": [["Rh", "1a", 0, 0, 0], ["Rh", "1b", 0, 0, 0.5], ["Rh", "2g", 0, 0, 0.2485], ["Rh", "4i", 0, 0.5, 0.1245], ["Rh", "4i", 0, 0.5, 0.3722], ["Ir", "1c", 0.5, 0.5, 0], ["Ir", "2h", 0.5, 0.5, 0.2503], ["Pt", "1d", 0.5, 0.5, 0.5]], "relaxed_in": "r²SCAN", "starting_structure": "a calculated one from the Alexandria database"}, "values": {"sites": null}, "ground_state": {"method": "r²SCAN", "program": "dft", "energy_above_hull_meV_per_atom": 6, "magnetic_order": "none"}, "notes_on_the_results": {"notes": ["The gradients are for atoms at rest. Vzz is the tensor's principal value of largest size, in 10²¹ V/m², and η its asymmetry. C_Q is the size of eQVzz/h, for ¹⁹¹Ir, which has spin 3/2 and Q = +816 mb (Stone, IAEA, INDC(NDS)-0833, 2021). A site's number counts its element's sites in the structure's order. None is given as a value, since a gradient at Ir didn't settle.", "The gradient at Ir1 didn't settle, since its Vzz of about +0.54 changes by 0.26 on a coarser mesh of k-points.", "At Ir2, Vzz = −1.47 along c and η = 0, so ¹⁹¹Ir has C_Q = 28.9 MHz and its NQR line at 14.5 MHz. A coarser mesh of k-points changes it by 13%.", "By Löwdin's projections, Ir2's d orbitals hold 7.82 electrons, and dxy + dx²−y² − (dxz + dyz)/2 − dz² is −0.01, with z along the axis of Vzz. These counts move charge from anions to cations, so they compare only between sites with like neighbours, and to about 0.03 electron. A positive imbalance makes Vzz more positive, but uneven p orbitals, which aren't counted, often outweigh it.", "Vzz at other sites: Rh1 +0.60, Rh2 +1.23, Rh3 −0.08, Rh4 +0.50, Rh5 +0.25, Pt +1.09. Vzz at Rh3, Rh4 and Rh5 is unsure, since it changes much with the k-points.", "At another element's site that isn't called unsure, a coarser mesh of k-points may change the gradient by up to a quarter, or by 0.04 × 10²¹ V/m² where it is small."]}, "run_times": {"this_property": ["r²SCAN single point with electric field gradients (16 atoms, 864 k-points, 800 eV cutoff): 1.7 min on 16 vCPUs (Intel Xeon).", "r²SCAN single point with electric field gradients (16 atoms, 392 k-points, 800 eV cutoff): 3.9 min on 4 vCPUs (Intel Xeon).", "r²SCAN single point (16 atoms, 972 k-points): 39 s on 16 vCPUs (Intel Xeon).", "Together these used 53 vCPU-minutes."]}}